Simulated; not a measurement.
{"formula": "PrSi", "space_group": "Pnma", "property": "plasma frequency and Fermi velocity", "method": {"name": "r²SCAN", "program": "Our DFT code and BoltzTraP2 26.3.1", "known_error": "In our tests on 28 metals, its plasma frequencies missed the measured ones by 13% in the median and were mostly too high, most of all in the magnets Fe and FeSn, at 1.7 and 2.6 times the measured."}, "notes": ["BoltzTraP2 interpolated the bands from 192 irreducible k-points. The sums over the Fermi surface are at 300 K, without spin–orbit coupling. The plasma frequency is Drude's, unscreened. All electrons are taken to have one mean free path λ, which isn't calculated. Correlations that make electrons heavier are left out.", "The remaining notes are on the crystal's structure and ground state.", "Pr is calculated as trivalent, with its 4f electrons held in the core, so their moment and levels are left out. Its PAW file is pslibrary's, regenerated with an added f projector that was set by agreement with VASP."], "values": {"plasma_frequency_eV": 3.21, "rms_fermi_velocity_1e5_m_per_s": 3.88, "resistivity_times_mean_free_path_1e-16_ohm_m2": 19.6, "lowest_plasma_frequency_eV": 2.49, "highest_plasma_frequency_eV": 4.26, "resistivity_times_mean_free_path_along_best_axis_1e-16_ohm_m2": 11.3, "resistivity_times_mean_free_path_along_worst_axis_1e-16_ohm_m2": 32.6}, "structure": {"cell": {"a": 8.358, "b": 3.967, "c": 5.985}, "sites": [["Pr", "4c", 0.1794, 0.25, 0.1133], ["Si", "4c", 0.0345, 0.25, 0.6192]], "relaxed_in": "r²SCAN", "starting_structure": "a calculated one from the Materials Project"}, "ground_state": {"method": "r²SCAN", "program": "our DFT code", "energy_above_hull_meV_per_atom": 0, "magnetic_order_without_4f_moments": "none"}, "notes_on_the_results": {"notes": ["The plasma frequency is 4.26 eV along b, 2.56 along a and 2.49 along c, with a root mean square of 3.21.", "The resistivity times λ is 11.3 × 10⁻¹⁶ Ω m² along b, 30.0 along a and 32.6 along c, with a harmonic mean of 19.6."]}, "run_times": {"this_property": ["Our DFT code, r²SCAN single point with band energies (8 atoms, 240 k-points, bands at 84 k-points): 13 s on 4 vCPUs (AMD EPYC).", "Our DFT code, r²SCAN single point with band energies, 2 runs (8 atoms, 240 k-points): 5 s (bands at 192 k-points) and 9 s (bands at 320 k-points) on 16 vCPUs (AMD EPYC).", "BoltzTraP2, band interpolation and Boltzmann transport, 2 runs (8 atoms, 5 bands): 3 s (84 irreducible k-points) and 3 s (192 irreducible k-points) on 4 vCPUs (Intel Xeon).", "Together these used 5.0 vCPU-minutes."]}}